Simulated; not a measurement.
{"formula": "KNaCoO3", "space_group": "C2/c", "property": "magnetic ground state among collinear orders", "method": {"name": "r²SCAN+U (U = 2.3 eV on Co)", "program": "dft", "known_error": "On oxides and halides with a U in our tests, it told rightly whether a magnet has a net moment or is an antiferromagnet in 158 of 184, missed measured ordered moments by 0.3 μB on average, and gave an order to 10 of 11 that really have none. Its competing phases and elements may have used any of our builds. Put on one zero, their energies agreed within 0.13 meV per atom in nine of ten, but about one magnetic run in fifty ended in another state."}, "notes": ["The moments are spins alone, and a site's is that within a sphere whose radius is about 0.4 of its atom's shortest bond.", "A label such as O1 counts that element's sites, in the structure's order.", "In our tests on oxides, the gap in r²SCAN with a U missed measured ones by 0.5 eV on average, and was about as often too wide as too narrow."], "caution": "Some of these results are doubtful; see the notes after them.", "values": {"magnetic_order": "antiferromagnetic", "kind_of_order_is_decided_in_this_method": true, "net_moment_μB_per_formula_unit": 0.0, "site_moments_μB": {"Co": [2.15, -2.15], "O1": [0.34, -0.34], "O2": [0.16, -0.16]}, "list_of_orders": [{"order": "the ground state's order (spins opposed in all of the Co–Co pairs at 2.91 Å, all at 5.52 Å and none at 6.15 Å)", "energy_meV_per_magnetic_atom": -18.2}, {"order": "spins opposed in all of the Co–Co pairs at 2.91 Å, half at 5.52 Å and half at 6.15 Å", "energy_meV_per_magnetic_atom": -17.1}, {"order": "spins opposed in all of the Co–Co pairs at 2.91 Å, none at 5.52 Å and all at 6.15 Å", "energy_meV_per_magnetic_atom": -17.0}, {"order": "spins opposed in half of the Co–Co pairs at 2.91 Å, none at 5.52 Å and half at 6.15 Å", "energy_meV_per_magnetic_atom": -10.0}, {"order": "parallel spins", "energy_meV_per_magnetic_atom": 0}]}, "structure": {"cell": {"a": 5.596, "b": 10.947, "c": 5.274, "beta": 98.64}, "sites": [["K", "4e", 0, 0.2444, 0.25], ["Na", "4e", 0, 0.9224, 0.25], ["Co", "4e", 0, 0.5558, 0.25], ["O", "4e", 0, 0.7138, 0.25], ["O", "8f", 0.2076, 0.4629, 0.5036]], "relaxed_in": "r²SCAN+U (U = 2.3 eV on Co)", "starting_structure": "a calculated one from the Alexandria database"}, "ground_state": {"method": "r²SCAN+U", "program": "dft", "energy_above_hull_meV_per_atom": 31}, "notes_on_the_results": {"notes": ["By their coarse meshes of k-points, the list's energies can be several meV off.", "Spins are opposed in all of the Co–Co pairs at 2.91 Å. The spins form alternating (001) layers, 2.6 Å apart.", "This is the lowest state found from 11 collinear starts. The list's distances and energies, per Co, are from rougher runs with fewer k-points, on the structure relaxed from parallel spins. With the two compared states relaxed and with the full k-points, this state lies 19.3 meV per Co below parallel spins. The list leaves out further states, from −9.0 up.", "The electrons with a U may settle in several states, and this is the lowest that a search found in this cell."]}}